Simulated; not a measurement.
{"formula": "Ti2CoRhBi2", "space_group": "Pm", "property": "Bader charges", "method": {"name": "r²SCAN, with Bader's analysis of the density", "program": "our DFT code", "known_error": "In our tests on over 100 crystals, our DFT code's and VASP's mean charges of an element differed by 0.01 e in the median, and by about 0.3 e at most, in perchlorates, where our DFT code's match a calculation with all the electrons."}, "notes": ["Sites are numbered by element in the order of the structure's list, and are given only where an element's atoms differ by 0.05 e or more.", "A Bader charge is not an oxidation state: in a salt it's usually smaller, and in an alloy it also counts how the atoms share the space.", "Our own script averages the atoms' charges, and gives any maximum of the density on a bond between two like atoms of a non-metal or metalloid to those atoms.", "The values leave out spin–orbit coupling.", "The remaining notes are on the crystal's structure and ground state.", "r²SCAN puts the magnetic metals Cr, Fe and Co too low in energy beside many of their compounds, so one that has been made can seem unstable, most of all where that element is among its competing phases."], "caution": "The crystal's structure or ground state is in some doubt; see the notes after the results.", "structure": {"cell": {"a": 7.491, "b": 4.314, "c": 14.355, "beta": 99.86}, "sites": [["Ti", "1a", 0, 0, 0], ["Ti", "1a", 0.2445, 0, 0.7494], ["Ti", "1a", 0.4931, 0, 0.4921], ["Ti", "1a", 0.7522, 0, 0.2503], ["Ti", "1b", 0.245, 0.5, 0.2503], ["Ti", "1b", 0.493, 0.5, 0.9996], ["Ti", "1b", 0.7464, 0.5, 0.7482], ["Ti", "1b", 0.9956, 0.5, 0.4913], ["Co", "1a", 0.0605, 0, 0.1883], ["Co", "1a", 0.3059, 0, 0.9374], ["Co", "1a", 0.81, 0, 0.4307], ["Co", "1b", 0.306, 0.5, 0.4305], ["Rh", "1a", 0.5578, 0, 0.6844], ["Rh", "1b", 0.0579, 0.5, 0.6856], ["Rh", "1b", 0.5604, 0.5, 0.1867], ["Rh", "1b", 0.8104, 0.5, 0.9371], ["Bi", "1a", 0.1223, 0, 0.3717], ["Bi", "1a", 0.3617, 0, 0.1216], ["Bi", "1a", 0.6105, 0, 0.8753], ["Bi", "1a", 0.868, 0, 0.6137], ["Bi", "1b", 0.131, 0.5, 0.8765], ["Bi", "1b", 0.367, 0.5, 0.6139], ["Bi", "1b", 0.6229, 0.5, 0.3768], ["Bi", "1b", 0.8832, 0.5, 0.1278]], "relaxed_in": "r²SCAN", "starting_structure": "a calculated one from the Open Quantum Materials Database"}, "values": {"mean_charges_e": {"Ti": 1.38, "Co": -0.88, "Rh": -1.29, "Bi": -0.29}, "charges_of_unlike_sites_e": {"Ti1": 1.38, "Ti2": 1.41, "Ti3": 1.35, "Ti4": 1.38, "Ti5": 1.35, "Ti6": 1.38, "Ti7": 1.43, "Ti8": 1.35, "Bi1": -0.43, "Bi2": -0.29, "Bi3": -0.22, "Bi4": -0.22, "Bi5": -0.29, "Bi6": -0.22, "Bi7": -0.37, "Bi8": -0.3}, "mean_basin_volumes_Å3": {"Ti": 11.6, "Co": 16.5, "Rh": 21.9, "Bi": 26.3}}, "ground_state": {"method": "r²SCAN", "program": "our DFT code", "energy_above_hull_meV_per_atom": 10, "magnetic_order": "none"}, "notes_on_the_results": {"notes": ["The remaining notes are on the crystal's structure and ground state.", "The ground state's band edges weren't searched for again with spin–orbit coupling, so its gap with that may be too wide.", "Spin–orbit coupling narrows the gap in r²SCAN little, if at all. In our tests on such compounds of Pb, Bi or Po, that gap was typically 20 to 30% narrower than HSE06's, which may itself be too wide."]}, "run_times": {"this_property": ["Our DFT code, r²SCAN single point with Bader charges (24 atoms, 100 k-points): 79 s on 16 vCPUs (AMD EPYC)."]}}